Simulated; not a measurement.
{"material": "amorphous Ba₀.₈Be₀.₂O₁ on GaN", "family": "amorphous insulators on GaN and silicon carbide", "design": {"channel": "GaN", "host": "Ba", "guest": "Be", "share": 0.2, "nitrogen": 0}, "what": "one periodic stack of amorphous Ba₀.₈Be₀.₂O₁ and GaN(0001), with two interfaces", "formula": "Ba40Be10Ga120H18N120O59", "method": "Quenched from the melt with the learned potential PET-MAD, and partly relaxed in r²SCAN with the channel's inner planes held. The barriers use this stack's line-up, HSE06 edges for the channel, and dielectric-dependent PBE0 edges for the vibrating glass. The channel is two mirrored halves, whose backs are capped with hydrogen and face each other across a gap.", "check_against_measurements": {"summary": "Barriers for holes were compared with 18 photoemission values from three groups, mostly of simple oxides on GaN. A change of insulator within one group's values was 0.63 eV off, against 1.03 eV for predicting no change, but among the metal oxides alone it was hardly better than predicting no change. Barriers for electrons failed the same check (1.6 eV off, no better than no change), and oxynitrides, the interface's own dipole and the other properties are unchecked.", "properties": {"barrier for holes": {"bar": "missed, with an error in a change of 0.63 eV, where 0.5 was allowed and predicting no change gives 1.03", "least_change_taken_as_resolved": "0.65 eV"}}, "failed": {"barrier for electrons": "an error in a change of 1.63 eV, against a bar of 0.50 and 1.60 for predicting no change"}}, "known_limit": "Against 12 measured cases on GaN and SiC, ten of this method's conduction edges were within about 0.8 eV, as often high as low. MgO's was about 3 eV too low, and that of an oxide of Al and Ti 1.5 eV too high. So a change in the barrier for electrons between insulators was no better than predicting none.", "caveats": ["By our own rule, a cell is partly crystallised if its cations' strongest Bragg peak is over half a perfect crystal's. Glassy ones have 0.15 to 0.4 of it, and some lie between.", "The hybrid's gaps of these glasses can miss those of real films by about 2 eV either way. Silica's is 9.9 eV against a measured 8.9 (Afanas'ev and Stesmans, 2000), and MgO's barriers on GaN are 2.3 eV for holes and 0.1 for electrons, against a measured 1.2 and 2.8 (Supardan and colleagues, 2019)."], "quench_ps": 13.8, "partly_crystallised": false, "strongest_bragg_peak_of_the_cations": 0.225, "barriers_ev": {"electrons": 1.724, "holes": -0.873}, "r2scan_gap_at_one_k_point_ev": 0.193, "largest_force_left_ev_angstrom": 0.239, "structure_from_learned_potential": {"lattice_angstrom": [[9.567, 5.524, 0.0], [-9.567, 5.524, 0.0], [0.0, 0.0, 51.655]], "sites_fractional": [["Ga", 0.9914, 0.4939, 0.547], ["Ga", 0.167, 0.8416, 0.5456], ["Ga", 0.0042, 0.0063, 0.5462], ["Ga", 0.1705, 0.333, 0.536], ["Ga", 0.3248, 0.6693, 0.5457], ["Ga", 0.3605, 0.1724, 0.5398], ["Ga", 0.4984, 0.4973, 0.5455], ["Ga", 0.6695, 0.8347, 0.5455], ["Ga", 0.5023, 0.0029, 0.5336], ["Ga", 0.648, 0.3188, 0.5403], ["Ga", 0.8337, 0.666, 0.5465], ["Ga", 0.8247, 0.1581, 0.5435], ["N", 0.1567, 0.6658, 0.5326], ["N", 0.3314, 0.9958, 0.5283], ["N", 0.1802, 0.1679, 0.532], ["N", 0.3341, 0.5065, 0.5317], ["N", 0.4992, 0.8314, 0.5317], ["N", 0.502, 0.346, 0.527], ["N", 0.6653, 0.6665, 0.533], ["N", 0.8354, 0.9987, 0.5312], ["N", 0.6707, 0.1676, 0.5278], ["N", 0.8249, 0.4914, 0.5327], ["N", 0.9989, 0.8368, 0.5325], ["N", 0.9978, 0.328, 0.5323], ["Ga", 0.1648, 0.6667, 0.4943], ["Ga", 0.3301, 0.9982, 0.4909], ["Ga", 0.1671, 0.164, 0.4925], ["Ga", 0.3366, 0.5032, 0.4928], ["Ga", 0.5004, 0.8299, 0.4926], ["Ga", 0.5005, 0.3359, 0.4908], ["Ga", 0.6672, 0.6663, 0.4944], ["Ga", 0.8336, 0.999, 0.4935], ["Ga", 0.6695, 0.169, 0.4906], ["Ga", 0.833, 0.5003, 0.494], ["Ga", 0.9993, 0.8334, 0.4943], ["Ga", 0.9975, 0.3334, 0.4928], ["N", 0.0, 0.5, 0.4805], ["N", 0.1667, 0.8333, 0.4805], ["N", 0.0, 0.0, 0.4805], ["N", 0.1667, 0.3333, 0.4805], ["N", 0.3333, 0.6667, 0.4805], ["N", 0.3333, 0.1667, 0.4805], ["N", 0.5, 0.5, 0.4805], ["N", 0.6667, 0.8333, 0.4805], ["N", 0.5, 0.0, 0.4805], ["N", 0.6667, 0.3333, 0.4805], ["N", 0.8333, 0.6667, 0.4805], ["N", 0.8333, 0.1667, 0.4805], ["Ga", 0.0, 0.5, 0.4426], ["Ga", 0.1667, 0.8333, 0.4426], ["Ga", 0.0, 0.0, 0.4426], ["Ga", 0.1667, 0.3333, 0.4426], ["Ga", 0.3333, 0.6667, 0.4426], ["Ga", 0.3333, 0.1667, 0.4426], ["Ga", 0.5, 0.5, 0.4426], ["Ga", 0.6667, 0.8333, 0.4426], ["Ga", 0.5, 0.0, 0.4426], ["Ga", 0.6667, 0.3333, 0.4426], ["Ga", 0.8333, 0.6667, 0.4426], ["Ga", 0.8333, 0.1667, 0.4426], ["N", 0.1667, 0.6667, 0.4302], ["N", 0.3333, 1.0, 0.4302], ["N", 0.1667, 0.1667, 0.4302], ["N", 0.3333, 0.5, 0.4302], ["N", 0.5, 0.8333, 0.4302], ["N", 0.5, 0.3333, 0.4302], ["N", 0.6667, 0.6667, 0.4302], ["N", 0.8333, 1.0, 0.4302], ["N", 0.6667, 0.1667, 0.4302], ["N", 0.8333, 0.5, 0.4302], ["N", 0.0, 0.8333, 0.4302], ["N", 1.0, 0.3333, 0.4302], ["Ga", 0.1667, 0.6667, 0.3923], ["Ga", 0.3333, 1.0, 0.3923], ["Ga", 0.1667, 0.1667, 0.3923], ["Ga", 0.3333, 0.5, 0.3923], ["Ga", 0.5, 0.8333, 0.3923], ["Ga", 0.5, 0.3333, 0.3923], ["Ga", 0.6667, 0.6667, 0.3923], ["Ga", 0.8333, 1.0, 0.3923], ["Ga", 0.6667, 0.1667, 0.3923], ["Ga", 0.8333, 0.5, 0.3923], ["Ga", 0.0, 0.8333, 0.3923], ["Ga", 1.0, 0.3333, 0.3923], ["N", 0.0, 0.5, 0.3799], ["N", 0.1667, 0.8333, 0.3799], ["N", 0.0, 0.0, 0.3799], ["N", 0.1667, 0.3333, 0.3799], ["N", 0.3333, 0.6667, 0.3799], ["N", 0.3333, 0.1667, 0.3799], ["N", 0.5, 0.5, 0.3799], ["N", 0.6667, 0.8333, 0.3799], ["N", 0.5, 0.0, 0.3799], ["N", 0.6667, 0.3333, 0.3799], ["N", 0.8333, 0.6667, 0.3799], ["N", 0.8333, 0.1667, 0.3799], ["Ga", 0.0, 0.5, 0.3421], ["Ga", 0.1667, 0.8333, 0.3421], ["Ga", 0.0, 0.0, 0.3421], ["Ga", 0.1667, 0.3333, 0.3421], ["Ga", 0.3333, 0.6667, 0.3421], ["Ga", 0.3333, 0.1667, 0.3421], ["Ga", 0.5, 0.5, 0.3421], ["Ga", 0.6667, 0.8333, 0.3421], ["Ga", 0.5, 0.0, 0.3421], ["Ga", 0.6667, 0.3333, 0.3421], ["Ga", 0.8333, 0.6667, 0.3421], ["Ga", 0.8333, 0.1667, 0.3421], ["N", 0.1667, 0.6667, 0.3297], ["N", 0.3333, 1.0, 0.3297], ["N", 0.1667, 0.1667, 0.3297], ["N", 0.3333, 0.5, 0.3297], ["N", 0.5, 0.8333, 0.3297], ["N", 0.5, 0.3333, 0.3297], ["N", 0.6667, 0.6667, 0.3297], ["N", 0.8333, 1.0, 0.3297], ["N", 0.6667, 0.1667, 0.3297], ["N", 0.8333, 0.5, 0.3297], ["N", 0.0, 0.8333, 0.3297], ["N", 1.0, 0.3333, 0.3297], ["H", 0.3333, 1.0, 0.3099], ["H", 0.1667, 0.1667, 0.3099], ["H", 0.3333, 0.5, 0.3099], ["H", 0.5, 0.8333, 0.3099], ["H", 0.6667, 0.6667, 0.3099], ["H", 0.6667, 0.1667, 0.3099], ["H", 0.8333, 0.5, 0.3099], ["H", 0.0, 0.8333, 0.3099], ["H", 1.0, 0.3333, 0.3099], ["Ga", 0.0027, 0.504, 0.9995], ["Ga", 0.1731, 0.8375, 0.9985], ["Ga", 0.0023, 0.0108, 0.9959], ["Ga", 0.1714, 0.3353, 0.0099], ["Ga", 0.3329, 0.6693, 0.0001], ["Ga", 0.339, 0.1665, 0.999], ["Ga", 0.5029, 0.498, 0.9989], ["Ga", 0.6632, 0.8304, 0.9996], ["Ga", 0.5038, 0.0021, 0.9995], ["Ga", 0.6748, 0.3433, 0.9979], ["Ga", 0.8367, 0.6696, 0.0064], ["Ga", 0.8348, 0.1668, 0.0074], ["N", 0.1672, 0.6688, 0.0122], ["N", 0.3367, 0.0018, 0.0132], ["N", 0.1709, 0.1667, 0.0126], ["N", 0.3382, 0.5032, 0.0137], ["N", 0.5009, 0.8356, 0.0128], ["N", 0.5042, 0.3343, 0.0114], ["N", 0.6676, 0.6661, 0.0129], ["N", 0.8318, 0.9973, 0.0122], ["N", 0.671, 0.174, 0.0119], ["N", 0.8389, 0.5043, 0.0138], ["N", 0.004, 0.8419, 0.0101], ["N", 0.0022, 0.3355, 0.0132], ["Ga", 0.1673, 0.6678, 0.05], ["Ga", 0.3339, 0.0001, 0.0502], ["Ga", 0.1676, 0.1631, 0.0509], ["Ga", 0.3373, 0.5038, 0.0516], ["Ga", 0.5, 0.8343, 0.0502], ["Ga", 0.5003, 0.3333, 0.0496], ["Ga", 0.6652, 0.6663, 0.051], ["Ga", 0.8331, 0.9969, 0.0507], ["Ga", 0.6641, 0.1673, 0.0507], ["Ga", 0.8334, 0.4988, 0.0512], ["Ga", 0.0031, 0.8362, 0.05], ["Ga", 0.9996, 0.3353, 0.0523], ["N", 0.0, 0.5, 0.0627], ["N", 0.1667, 0.8333, 0.0627], ["N", 0.0, 0.0, 0.0627], ["N", 0.1667, 0.3333, 0.0627], ["N", 0.3333, 0.6667, 0.0627], ["N", 0.3333, 0.1667, 0.0627], ["N", 0.5, 0.5, 0.0627], ["N", 0.6667, 0.8333, 0.0627], ["N", 0.5, 0.0, 0.0627], ["N", 0.6667, 0.3333, 0.0627], ["N", 0.8333, 0.6667, 0.0627], ["N", 0.8333, 0.1667, 0.0627], ["Ga", 0.0, 0.5, 0.1006], ["Ga", 0.1667, 0.8333, 0.1006], ["Ga", 0.0, 0.0, 0.1006], ["Ga", 0.1667, 0.3333, 0.1006], ["Ga", 0.3333, 0.6667, 0.1006], ["Ga", 0.3333, 0.1667, 0.1006], ["Ga", 0.5, 0.5, 0.1006], ["Ga", 0.6667, 0.8333, 0.1006], ["Ga", 0.5, 0.0, 0.1006], ["Ga", 0.6667, 0.3333, 0.1006], ["Ga", 0.8333, 0.6667, 0.1006], ["Ga", 0.8333, 0.1667, 0.1006], ["N", 0.1667, 0.6667, 0.113], ["N", 0.3333, 1.0, 0.113], ["N", 0.1667, 0.1667, 0.113], ["N", 0.3333, 0.5, 0.113], ["N", 0.5, 0.8333, 0.113], ["N", 0.5, 0.3333, 0.113], ["N", 0.6667, 0.6667, 0.113], ["N", 0.8333, 1.0, 0.113], ["N", 0.6667, 0.1667, 0.113], ["N", 0.8333, 0.5, 0.113], ["N", 0.0, 0.8333, 0.113], ["N", 1.0, 0.3333, 0.113], ["Ga", 0.1667, 0.6667, 0.1508], ["Ga", 0.3333, 1.0, 0.1508], ["Ga", 0.1667, 0.1667, 0.1508], ["Ga", 0.3333, 0.5, 0.1508], ["Ga", 0.5, 0.8333, 0.1508], ["Ga", 0.5, 0.3333, 0.1508], ["Ga", 0.6667, 0.6667, 0.1508], ["Ga", 0.8333, 1.0, 0.1508], ["Ga", 0.6667, 0.1667, 0.1508], ["Ga", 0.8333, 0.5, 0.1508], ["Ga", 0.0, 0.8333, 0.1508], ["Ga", 1.0, 0.3333, 0.1508], ["N", 0.0, 0.5, 0.1632], ["N", 0.1667, 0.8333, 0.1632], ["N", 0.0, 0.0, 0.1632], ["N", 0.1667, 0.3333, 0.1632], ["N", 0.3333, 0.6667, 0.1632], ["N", 0.3333, 0.1667, 0.1632], ["N", 0.5, 0.5, 0.1632], ["N", 0.6667, 0.8333, 0.1632], ["N", 0.5, 0.0, 0.1632], ["N", 0.6667, 0.3333, 0.1632], ["N", 0.8333, 0.6667, 0.1632], ["N", 0.8333, 0.1667, 0.1632], ["Ga", 0.0, 0.5, 0.2011], ["Ga", 0.1667, 0.8333, 0.2011], ["Ga", 0.0, 0.0, 0.2011], ["Ga", 0.1667, 0.3333, 0.2011], ["Ga", 0.3333, 0.6667, 0.2011], ["Ga", 0.3333, 0.1667, 0.2011], ["Ga", 0.5, 0.5, 0.2011], ["Ga", 0.6667, 0.8333, 0.2011], ["Ga", 0.5, 0.0, 0.2011], ["Ga", 0.6667, 0.3333, 0.2011], ["Ga", 0.8333, 0.6667, 0.2011], ["Ga", 0.8333, 0.1667, 0.2011], ["N", 0.1667, 0.6667, 0.2135], ["N", 0.3333, 1.0, 0.2135], ["N", 0.1667, 0.1667, 0.2135], ["N", 0.3333, 0.5, 0.2135], ["N", 0.5, 0.8333, 0.2135], ["N", 0.5, 0.3333, 0.2135], ["N", 0.6667, 0.6667, 0.2135], ["N", 0.8333, 1.0, 0.2135], ["N", 0.6667, 0.1667, 0.2135], ["N", 0.8333, 0.5, 0.2135], ["N", 0.0, 0.8333, 0.2135], ["N", 1.0, 0.3333, 0.2135], ["H", 0.3333, 1.0, 0.2333], ["H", 0.1667, 0.1667, 0.2333], ["H", 0.3333, 0.5, 0.2333], ["H", 0.5, 0.8333, 0.2333], ["H", 0.6667, 0.6667, 0.2333], ["H", 0.6667, 0.1667, 0.2333], ["H", 0.8333, 0.5, 0.2333], ["H", 0.0, 0.8333, 0.2333], ["H", 1.0, 0.3333, 0.2333], ["O", 0.7911, 0.883, 0.7672], ["Be", 0.4881, 0.6575, 0.963], ["Ba", 0.6846, 0.6667, 0.921], ["Ba", 0.8321, 0.4786, 0.6827], ["Ba", 0.4722, 0.6362, 0.6093], ["Ba", 0.2886, 0.9958, 0.6636], ["O", 0.0956, 0.728, 0.6829], ["O", 0.7049, 0.1944, 0.6966], ["Ba", 0.5913, 0.9046, 0.7404], ["Ba", 0.0943, 0.5843, 0.7989], ["Ba", 0.4654, 0.9772, 0.5953], ["O", 0.4789, 0.6203, 0.6573], ["O", 0.3444, 0.6436, 0.9657], ["O", 0.9038, 0.587, 0.8275], ["O", 0.8467, 0.6614, 0.5815], ["Be", 0.8156, 0.1471, 0.7029], ["Be", 0.8624, 0.495, 0.9523], ["O", 0.4725, 0.4478, 0.5798], ["O", 0.9145, 0.7775, 0.8925], ["Ba", 0.6999, 0.7384, 0.6836], ["Ba", 0.712, 0.6023, 0.853], ["O", 0.0021, 0.0641, 0.9632], ["O", 0.9753, 0.463, 0.582], ["Ba", 0.9871, 0.0259, 0.7351], ["Ba", 0.7102, 0.3325, 0.8146], ["Ba", 0.8953, 0.85, 0.6135], ["O", 0.5052, 0.1985, 0.5661], ["O", 0.7025, 0.8943, 0.9023], ["O", 0.7161, 0.193, 0.9062], ["O", 0.1227, 0.2887, 0.8634], ["O", 0.4222, 0.4951, 0.7868], ["O", 0.5042, 0.6635, 0.7231], ["Ba", 0.1454, 0.7903, 0.7345], ["Ba", 0.7141, 0.6162, 0.7473], ["Ba", 0.9159, 0.9947, 0.8674], ["O", 0.6739, 0.8519, 0.5814], ["Be", 0.0077, 0.8037, 0.6835], ["O", 0.8016, 0.0258, 0.6213], ["Ba", 0.7891, 0.3132, 0.7477], ["Ba", 0.1709, 0.8332, 0.8572], ["O", 0.5005, 0.0264, 0.9647], ["O", 0.2635, 0.1818, 0.6947], ["O", 0.6304, 0.7955, 0.9651], ["O", 0.4562, 0.9513, 0.6936], ["O", 0.3663, 0.8282, 0.6357], ["Ba", 0.1209, 0.687, 0.6066], ["Ba", 0.842, 0.0948, 0.8047], ["O", 0.0095, 0.8956, 0.6605], ["O", 0.497, 0.3756, 0.8247], ["Ba", 0.6301, 0.0317, 0.6548], ["O", 0.7152, 0.399, 0.9647], ["O", 0.0461, 0.3437, 0.7924], ["O", 0.5185, 0.1127, 0.7349], ["Ba", 0.7521, 0.0471, 0.9386], ["Ba", 0.5583, 0.2644, 0.9249], ["O", 0.329, 0.0142, 0.8938], ["Ba", 0.9257, 0.3654, 0.8772], ["O", 0.4739, 0.1677, 0.6297], ["O", 0.989, 0.4913, 0.9651], ["O", 0.3437, 0.7569, 0.7659], ["Ba", 0.3251, 0.6938, 0.6779], ["Ba", 0.9543, 0.834, 0.7997], ["Ba", 0.4618, 0.385, 0.664], ["O", 0.9562, 0.5885, 0.7604], ["Ba", 0.3941, 0.0034, 0.7875], ["O", 0.0468, 0.632, 0.8892], ["O", 0.186, 0.1989, 0.9061], ["O", 0.5919, 0.389, 0.7762], ["Ba", 0.055, 0.1467, 0.6708], ["Ba", 0.2928, 0.524, 0.7491], ["Be", 0.3531, 0.0077, 0.9621], ["O", 0.6343, 0.4522, 0.7084], ["O", 0.2067, 0.2839, 0.6331], ["O", 0.368, 0.8425, 0.828], ["Ba", 0.013, 0.2687, 0.602], ["O", 0.336, 0.1421, 0.9636], ["O", 0.7475, 0.8295, 0.8323], ["O", 0.213, 0.8648, 0.9639], ["O", 0.8871, 0.5972, 0.9302], ["O", 0.7328, 0.5341, 0.6449], ["O", 0.2073, 0.9015, 0.5796], ["O", 0.5664, 0.4464, 0.8924], ["Ba", 0.36, 0.2327, 0.8695], ["O", 0.769, 0.1286, 0.5776], ["O", 0.4899, 0.5174, 0.9641], ["O", 0.6607, 0.1117, 0.7832], ["O", 0.1283, 0.4015, 0.9113], ["Ba", 0.2061, 0.2832, 0.8171], ["Be", 0.5061, 0.4223, 0.7956], ["Ba", 0.5189, 0.7543, 0.8069], ["Ba", 0.2195, 0.3226, 0.9471], ["Ba", 0.2982, 0.1912, 0.5991], ["Be", 0.1498, 0.3046, 0.8926], ["O", 0.3183, 0.6852, 0.5806], ["Ba", 0.4124, 0.2572, 0.7352], ["Be", 0.9429, 0.6615, 0.9025], ["O", 0.9406, 0.235, 0.72], ["O", 0.109, 0.0144, 0.8333], ["Be", 0.7568, 0.0018, 0.5927], ["O", 0.7596, 0.1669, 0.8449], ["O", 0.7828, 0.0028, 0.6925], ["O", 0.0202, 0.0603, 0.5802], ["Ba", 0.1752, 0.6407, 0.93], ["Ba", 0.1162, 0.963, 0.9251], ["O", 0.9284, 0.7902, 0.7095], ["Ba", 0.6977, 0.4182, 0.6021], ["Ba", 0.5727, 0.9909, 0.8735], ["O", 0.1622, 0.9858, 0.7637], ["Be", 0.5517, 0.091, 0.7075]]}, "structure_after_r2scan": {"lattice_angstrom": [[9.567, 5.524, 0.0], [-9.567, 5.524, 0.0], [0.0, 0.0, 51.655]], "sites_fractional": [["Ga", 0.9929, 0.4955, 0.5469], ["Ga", 0.1662, 0.8401, 0.5455], ["Ga", 1.0, 0.004, 0.5467], ["Ga", 0.1706, 0.3343, 0.5365], ["Ga", 0.3256, 0.6726, 0.5456], ["Ga", 0.3542, 0.1684, 0.539], ["Ga", 0.4988, 0.4955, 0.5455], ["Ga", 0.6655, 0.836, 0.5461], ["Ga", 0.5018, 0.0184, 0.5386], ["Ga", 0.6518, 0.3195, 0.5392], ["Ga", 0.8322, 0.6666, 0.5472], ["Ga", 0.8258, 0.1586, 0.5432], ["N", 0.1561, 0.6651, 0.5322], ["N", 0.3266, 0.9934, 0.5275], ["N", 0.1772, 0.1677, 0.5319], ["N", 0.3352, 0.5071, 0.5317], ["N", 0.4987, 0.8407, 0.5326], ["N", 0.5014, 0.3422, 0.5273], ["N", 0.6636, 0.6672, 0.5332], ["N", 0.8334, 0.9973, 0.531], ["N", 0.6739, 0.1694, 0.5271], ["N", 0.8257, 0.4938, 0.5326], ["N", 0.9971, 0.8358, 0.5327], ["N", 0.9986, 0.3293, 0.532], ["Ga", 0.1649, 0.6669, 0.4944], ["Ga", 0.3312, 0.9974, 0.4911], ["Ga", 0.1667, 0.1639, 0.4928], ["Ga", 0.3367, 0.5038, 0.4931], ["Ga", 0.5005, 0.8337, 0.494], ["Ga", 0.5006, 0.3356, 0.491], ["Ga", 0.6673, 0.6672, 0.4948], ["Ga", 0.833, 0.9985, 0.4938], ["Ga", 0.6682, 0.1671, 0.4908], ["Ga", 0.8333, 0.5008, 0.4942], ["Ga", 0.9995, 0.8335, 0.4947], ["Ga", 0.9973, 0.3333, 0.4932], ["N", 0.0, 0.5, 0.4805], ["N", 0.1667, 0.8333, 0.4805], ["N", 0.0, 0.0, 0.4805], ["N", 0.1667, 0.3333, 0.4805], ["N", 0.3333, 0.6667, 0.4805], ["N", 0.3333, 0.1667, 0.4805], ["N", 0.5, 0.5, 0.4805], ["N", 0.6667, 0.8333, 0.4805], ["N", 0.5, 0.0, 0.4805], ["N", 0.6667, 0.3333, 0.4805], ["N", 0.8333, 0.6667, 0.4805], ["N", 0.8333, 0.1667, 0.4805], ["Ga", 0.0, 0.5, 0.4426], ["Ga", 0.1667, 0.8333, 0.4426], ["Ga", 0.0, 0.0, 0.4426], ["Ga", 0.1667, 0.3333, 0.4426], ["Ga", 0.3333, 0.6667, 0.4426], ["Ga", 0.3333, 0.1667, 0.4426], ["Ga", 0.5, 0.5, 0.4426], ["Ga", 0.6667, 0.8333, 0.4426], ["Ga", 0.5, 0.0, 0.4426], ["Ga", 0.6667, 0.3333, 0.4426], ["Ga", 0.8333, 0.6667, 0.4426], ["Ga", 0.8333, 0.1667, 0.4426], ["N", 0.1667, 0.6667, 0.4302], ["N", 0.3333, 1.0, 0.4302], ["N", 0.1667, 0.1667, 0.4302], ["N", 0.3333, 0.5, 0.4302], ["N", 0.5, 0.8333, 0.4302], ["N", 0.5, 0.3333, 0.4302], ["N", 0.6667, 0.6667, 0.4302], ["N", 0.8333, 1.0, 0.4302], ["N", 0.6667, 0.1667, 0.4302], ["N", 0.8333, 0.5, 0.4302], ["N", 0.0, 0.8333, 0.4302], ["N", 1.0, 0.3333, 0.4302], ["Ga", 0.1667, 0.6667, 0.3923], ["Ga", 0.3333, 1.0, 0.3923], ["Ga", 0.1667, 0.1667, 0.3923], ["Ga", 0.3333, 0.5, 0.3923], ["Ga", 0.5, 0.8333, 0.3923], ["Ga", 0.5, 0.3333, 0.3923], ["Ga", 0.6667, 0.6667, 0.3923], ["Ga", 0.8333, 1.0, 0.3923], ["Ga", 0.6667, 0.1667, 0.3923], ["Ga", 0.8333, 0.5, 0.3923], ["Ga", 0.0, 0.8333, 0.3923], ["Ga", 1.0, 0.3333, 0.3923], ["N", 0.0, 0.5, 0.3799], ["N", 0.1667, 0.8333, 0.3799], ["N", 0.0, 0.0, 0.3799], ["N", 0.1667, 0.3333, 0.3799], ["N", 0.3333, 0.6667, 0.3799], ["N", 0.3333, 0.1667, 0.3799], ["N", 0.5, 0.5, 0.3799], ["N", 0.6667, 0.8333, 0.3799], ["N", 0.5, 0.0, 0.3799], ["N", 0.6667, 0.3333, 0.3799], ["N", 0.8333, 0.6667, 0.3799], ["N", 0.8333, 0.1667, 0.3799], ["Ga", 0.0, 0.5, 0.3421], ["Ga", 0.1667, 0.8333, 0.3421], ["Ga", 0.0, 0.0, 0.3421], ["Ga", 0.1667, 0.3333, 0.3421], ["Ga", 0.3333, 0.6667, 0.3421], ["Ga", 0.3333, 0.1667, 0.3421], ["Ga", 0.5, 0.5, 0.3421], ["Ga", 0.6667, 0.8333, 0.3421], ["Ga", 0.5, 0.0, 0.3421], ["Ga", 0.6667, 0.3333, 0.3421], ["Ga", 0.8333, 0.6667, 0.3421], ["Ga", 0.8333, 0.1667, 0.3421], ["N", 0.1667, 0.6667, 0.3297], ["N", 0.3333, 1.0, 0.3297], ["N", 0.1667, 0.1667, 0.3297], ["N", 0.3333, 0.5, 0.3297], ["N", 0.5, 0.8333, 0.3297], ["N", 0.5, 0.3333, 0.3297], ["N", 0.6667, 0.6667, 0.3297], ["N", 0.8333, 1.0, 0.3297], ["N", 0.6667, 0.1667, 0.3297], ["N", 0.8333, 0.5, 0.3297], ["N", 0.0, 0.8333, 0.3297], ["N", 1.0, 0.3333, 0.3297], ["H", 0.3333, 1.0, 0.3099], ["H", 0.1667, 0.1667, 0.3099], ["H", 0.3333, 0.5, 0.3099], ["H", 0.5, 0.8333, 0.3099], ["H", 0.6667, 0.6667, 0.3099], ["H", 0.6667, 0.1667, 0.3099], ["H", 0.8333, 0.5, 0.3099], ["H", 0.0, 0.8333, 0.3099], ["H", 1.0, 0.3333, 0.3099], ["Ga", 0.0006, 0.5025, 0.9989], ["Ga", 0.171, 0.8348, 0.9981], ["Ga", 0.9997, 0.0078, 0.9958], ["Ga", 0.171, 0.3347, 0.0084], ["Ga", 0.3313, 0.6679, 0.9993], ["Ga", 0.3366, 0.164, 0.9985], ["Ga", 0.5008, 0.4953, 0.9983], ["Ga", 0.661, 0.8277, 0.9991], ["Ga", 0.5014, 0.0002, 0.9991], ["Ga", 0.6726, 0.3407, 0.9973], ["Ga", 0.8344, 0.6668, 0.0056], ["Ga", 0.8342, 0.1646, 0.005], ["N", 0.1657, 0.6668, 0.0121], ["N", 0.3346, 0.9997, 0.0131], ["N", 0.1693, 0.1654, 0.0124], ["N", 0.3373, 0.5024, 0.0136], ["N", 0.4991, 0.834, 0.0126], ["N", 0.5024, 0.3319, 0.0114], ["N", 0.6658, 0.6635, 0.0127], ["N", 0.8295, 0.9951, 0.0122], ["N", 0.6702, 0.1718, 0.0116], ["N", 0.837, 0.502, 0.0136], ["N", 0.0021, 0.8392, 0.0102], ["N", 0.0011, 0.3339, 0.0127], ["Ga", 0.1672, 0.6676, 0.0496], ["Ga", 0.3337, 0.9999, 0.0499], ["Ga", 0.1676, 0.1636, 0.0505], ["Ga", 0.3367, 0.5033, 0.051], ["Ga", 0.4997, 0.834, 0.0498], ["Ga", 0.5001, 0.333, 0.0492], ["Ga", 0.6651, 0.666, 0.0505], ["Ga", 0.8326, 0.9972, 0.0502], ["Ga", 0.6646, 0.1671, 0.05], ["Ga", 0.8332, 0.4988, 0.0508], ["Ga", 0.0026, 0.8358, 0.0496], ["Ga", 0.9993, 0.3347, 0.0515], ["N", 0.0, 0.5, 0.0627], ["N", 0.1667, 0.8333, 0.0627], ["N", 0.0, 0.0, 0.0627], ["N", 0.1667, 0.3333, 0.0627], ["N", 0.3333, 0.6667, 0.0627], ["N", 0.3333, 0.1667, 0.0627], ["N", 0.5, 0.5, 0.0627], ["N", 0.6667, 0.8333, 0.0627], ["N", 0.5, 0.0, 0.0627], ["N", 0.6667, 0.3333, 0.0627], ["N", 0.8333, 0.6667, 0.0627], ["N", 0.8333, 0.1667, 0.0627], ["Ga", 0.0, 0.5, 0.1006], ["Ga", 0.1667, 0.8333, 0.1006], ["Ga", 0.0, 0.0, 0.1006], ["Ga", 0.1667, 0.3333, 0.1006], ["Ga", 0.3333, 0.6667, 0.1006], ["Ga", 0.3333, 0.1667, 0.1006], ["Ga", 0.5, 0.5, 0.1006], ["Ga", 0.6667, 0.8333, 0.1006], ["Ga", 0.5, 0.0, 0.1006], ["Ga", 0.6667, 0.3333, 0.1006], ["Ga", 0.8333, 0.6667, 0.1006], ["Ga", 0.8333, 0.1667, 0.1006], ["N", 0.1667, 0.6667, 0.113], ["N", 0.3333, 1.0, 0.113], ["N", 0.1667, 0.1667, 0.113], ["N", 0.3333, 0.5, 0.113], ["N", 0.5, 0.8333, 0.113], ["N", 0.5, 0.3333, 0.113], ["N", 0.6667, 0.6667, 0.113], ["N", 0.8333, 1.0, 0.113], ["N", 0.6667, 0.1667, 0.113], ["N", 0.8333, 0.5, 0.113], ["N", 0.0, 0.8333, 0.113], ["N", 1.0, 0.3333, 0.113], ["Ga", 0.1667, 0.6667, 0.1508], ["Ga", 0.3333, 1.0, 0.1508], ["Ga", 0.1667, 0.1667, 0.1508], ["Ga", 0.3333, 0.5, 0.1508], ["Ga", 0.5, 0.8333, 0.1508], ["Ga", 0.5, 0.3333, 0.1508], ["Ga", 0.6667, 0.6667, 0.1508], ["Ga", 0.8333, 1.0, 0.1508], ["Ga", 0.6667, 0.1667, 0.1508], ["Ga", 0.8333, 0.5, 0.1508], ["Ga", 0.0, 0.8333, 0.1508], ["Ga", 1.0, 0.3333, 0.1508], ["N", 0.0, 0.5, 0.1632], ["N", 0.1667, 0.8333, 0.1632], ["N", 0.0, 0.0, 0.1632], ["N", 0.1667, 0.3333, 0.1632], ["N", 0.3333, 0.6667, 0.1632], ["N", 0.3333, 0.1667, 0.1632], ["N", 0.5, 0.5, 0.1632], ["N", 0.6667, 0.8333, 0.1632], ["N", 0.5, 0.0, 0.1632], ["N", 0.6667, 0.3333, 0.1632], ["N", 0.8333, 0.6667, 0.1632], ["N", 0.8333, 0.1667, 0.1632], ["Ga", 0.0, 0.5, 0.2011], ["Ga", 0.1667, 0.8333, 0.2011], ["Ga", 0.0, 0.0, 0.2011], ["Ga", 0.1667, 0.3333, 0.2011], ["Ga", 0.3333, 0.6667, 0.2011], ["Ga", 0.3333, 0.1667, 0.2011], ["Ga", 0.5, 0.5, 0.2011], ["Ga", 0.6667, 0.8333, 0.2011], ["Ga", 0.5, 0.0, 0.2011], ["Ga", 0.6667, 0.3333, 0.2011], ["Ga", 0.8333, 0.6667, 0.2011], ["Ga", 0.8333, 0.1667, 0.2011], ["N", 0.1667, 0.6667, 0.2135], ["N", 0.3333, 1.0, 0.2135], ["N", 0.1667, 0.1667, 0.2135], ["N", 0.3333, 0.5, 0.2135], ["N", 0.5, 0.8333, 0.2135], ["N", 0.5, 0.3333, 0.2135], ["N", 0.6667, 0.6667, 0.2135], ["N", 0.8333, 1.0, 0.2135], ["N", 0.6667, 0.1667, 0.2135], ["N", 0.8333, 0.5, 0.2135], ["N", 0.0, 0.8333, 0.2135], ["N", 1.0, 0.3333, 0.2135], ["H", 0.3333, 1.0, 0.2333], ["H", 0.1667, 0.1667, 0.2333], ["H", 0.3333, 0.5, 0.2333], ["H", 0.5, 0.8333, 0.2333], ["H", 0.6667, 0.6667, 0.2333], ["H", 0.6667, 0.1667, 0.2333], ["H", 0.8333, 0.5, 0.2333], ["H", 0.0, 0.8333, 0.2333], ["H", 1.0, 0.3333, 0.2333], ["O", 0.7756, 0.8471, 0.7619], ["Be", 0.4824, 0.6506, 0.9624], ["Ba", 0.6736, 0.6571, 0.9196], ["Ba", 0.8415, 0.4504, 0.6844], ["Ba", 0.4219, 0.5873, 0.6104], ["Ba", 0.2938, 0.9717, 0.6631], ["O", 0.0862, 0.692, 0.6764], ["O", 0.6883, 0.1443, 0.6988], ["Ba", 0.5552, 0.8461, 0.7395], ["Ba", 0.0703, 0.5665, 0.7948], ["Ba", 0.4612, 0.9504, 0.5972], ["O", 0.5492, 0.6848, 0.652], ["O", 0.34, 0.6406, 0.965], ["O", 0.882, 0.5897, 0.8197], ["O", 0.8425, 0.6565, 0.582], ["Be", 0.813, 0.1146, 0.7016], ["Be", 0.8561, 0.4912, 0.9517], ["O", 0.4719, 0.4319, 0.5788], ["O", 0.9013, 0.768, 0.8915], ["Ba", 0.6779, 0.6895, 0.691], ["Ba", 0.6967, 0.5932, 0.8507], ["O", 0.9939, 0.0601, 0.9634], ["O", 0.9739, 0.4634, 0.5817], ["Ba", 0.9763, 0.9925, 0.7323], ["Ba", 0.6823, 0.3153, 0.8133], ["Ba", 0.8342, 0.8053, 0.6185], ["O", 0.5005, 0.1689, 0.5635], ["O", 0.6841, 0.8832, 0.9027], ["O", 0.7023, 0.1826, 0.9066], ["O", 0.0985, 0.2744, 0.864], ["O", 0.3702, 0.449, 0.7843], ["O", 0.4329, 0.6143, 0.7158], ["Ba", 0.1587, 0.7769, 0.7296], ["Ba", 0.7556, 0.5933, 0.75], ["Ba", 0.8983, 0.9845, 0.8674], ["O", 0.6699, 0.8527, 0.5818], ["Be", 0.0074, 0.7778, 0.6779], ["O", 0.8074, 0.0342, 0.621], ["Ba", 0.7888, 0.2691, 0.7472], ["Ba", 0.1553, 0.823, 0.8553], ["O", 0.4935, 0.0201, 0.9645], ["O", 0.2781, 0.1748, 0.6891], ["O", 0.6257, 0.7874, 0.965], ["O", 0.4375, 0.9025, 0.6944], ["O", 0.351, 0.8029, 0.6347], ["Ba", 0.0994, 0.6873, 0.6094], ["Ba", 0.8044, 0.0669, 0.8061], ["O", 0.0222, 0.8799, 0.6552], ["O", 0.4768, 0.3732, 0.8238], ["Ba", 0.6227, 0.9569, 0.6569], ["O", 0.7087, 0.396, 0.9642], ["O", 0.0066, 0.3131, 0.7883], ["O", 0.4821, 0.0701, 0.7341], ["Ba", 0.7365, 0.0373, 0.9382], ["Ba", 0.546, 0.258, 0.9238], ["O", 0.3212, 0.0079, 0.8929], ["Ba", 0.9072, 0.3518, 0.8773], ["O", 0.4531, 0.161, 0.6287], ["O", 0.9836, 0.4886, 0.9646], ["O", 0.3235, 0.7233, 0.7666], ["Ba", 0.3081, 0.6475, 0.6755], ["Ba", 0.9423, 0.836, 0.7996], ["Ba", 0.4739, 0.3636, 0.6601], ["O", 0.9583, 0.543, 0.751], ["Ba", 0.3735, 0.9756, 0.7847], ["O", 0.0335, 0.6223, 0.8876], ["O", 0.1753, 0.1914, 0.9062], ["O", 0.572, 0.379, 0.775], ["Ba", 0.0608, 0.1338, 0.669], ["Ba", 0.2365, 0.4738, 0.7471], ["Be", 0.3464, 0.0023, 0.9618], ["O", 0.6405, 0.4408, 0.7084], ["O", 0.2298, 0.3258, 0.6314], ["O", 0.3421, 0.8183, 0.8275], ["Ba", 0.0071, 0.2703, 0.6035], ["O", 0.3295, 0.1365, 0.9635], ["O", 0.7206, 0.8199, 0.8322], ["O", 0.2071, 0.8592, 0.9635], ["O", 0.8802, 0.5918, 0.9295], ["O", 0.7412, 0.4941, 0.6441], ["O", 0.2091, 0.8963, 0.5793], ["O", 0.5581, 0.4375, 0.8909], ["Ba", 0.3434, 0.2264, 0.8676], ["O", 0.7697, 0.1303, 0.577], ["O", 0.4824, 0.5096, 0.9637], ["O", 0.6389, 0.0998, 0.7836], ["O", 0.1173, 0.3938, 0.9116], ["Ba", 0.174, 0.2689, 0.8162], ["Be", 0.4757, 0.4029, 0.7938], ["Ba", 0.471, 0.7065, 0.8083], ["Ba", 0.206, 0.3109, 0.9468], ["Ba", 0.2824, 0.1702, 0.5987], ["Be", 0.1336, 0.2937, 0.8928], ["O", 0.3135, 0.6816, 0.5801], ["Ba", 0.4204, 0.2566, 0.7324], ["Be", 0.9314, 0.6532, 0.9015], ["O", 0.9561, 0.2267, 0.7118], ["O", 0.0945, 0.0116, 0.8339], ["Be", 0.7642, 0.0056, 0.5922], ["O", 0.7388, 0.161, 0.8449], ["O", 0.7855, 0.9669, 0.6946], ["O", 0.0117, 0.06, 0.5801], ["Ba", 0.1666, 0.6323, 0.9281], ["Ba", 0.1115, 0.9529, 0.9231], ["O", 0.9414, 0.7746, 0.7049], ["Ba", 0.6981, 0.3961, 0.6009], ["Ba", 0.5523, 0.98, 0.873], ["O", 0.13, 0.9309, 0.7625], ["Be", 0.531, 0.0455, 0.7082]]}, "definitions": "The barrier for holes is the channel's valence edge less the insulator's, and that for electrons is the insulator's conduction edge less the channel's. By our own rule, the glass's valence edge passes over one filled level for every 20 anions, which in oxides usually puts it 0.2 to 0.7 eV under the highest, and with nitrogen can put it further. Its conduction edge passes over up to as many empty levels that are spread over fewer than ten atoms.", "run_times": ["r²SCAN and HSE06 on the channel's crystal (4 atoms): 11 s on 16 vCPUs (Intel Xeon).", "melt, quench and vibrations of the glass with PET-MAD, 6 runs (100 atoms): 1,616 to 1,736 s each on 4 vCPUs (AMD EPYC).", "r²SCAN relaxation of the glass in the DFT code, 6 runs (100 atoms): 328 to 1,529 s each on 16 vCPUs (AMD EPYC, Intel Xeon).", "levels of the glass in the DFT code, once with HSE06 and twice with dielectric-dependent PBE0, 6 runs (100 atoms): 386 to 642 s each on 16 vCPUs (AMD EPYC, Intel Xeon).", "melt and quench of the insulator on the channel with PET-MAD, 10 runs (277 atoms): 682 to 1,529 s each on 16 vCPUs (AMD EPYC, Intel Xeon).", "r²SCAN relaxation of the stack in the DFT code, 10 runs (367 atoms): 481 to 1,798 s each on 16 vCPUs (AMD EPYC, Intel Xeon)."]}